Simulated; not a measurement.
{"formula": "Sr2FeO3Br", "space_group": "P4/nmm", "property": "band gap and magnetic moments under pressure", "method": {"name": "r²SCAN+U+rVV10 (U = 2.5 eV on Fe), from cells of slightly less and more volume with the shape and atoms relaxed, at 0 K", "program": "dft", "known_error": "In our tests of r²SCAN on nine mostly stiff crystals without moments, the gap's dE/d ln V was on average 1.0 eV from the measured one and its dE/dP 7 meV per GPa, though a soft crystal's error per GPa can be many times that, and those tests say nothing of a magnet's slopes."}, "notes": ["Its molecules, chains or layers are only weakly bound to one another, so the modulus, and any slope per GPa, is rough.", "The remaining notes are on the crystal's structure and ground state.", "In our tests on oxides, the gap in r²SCAN with a U missed measured ones by 0.5 eV on average, and was about as often too wide as too narrow.", "r²SCAN+U+rVV10 can choose the wrong magnetic order, or give one to a crystal that really has none."], "caution": "Some of these results are doubtful; see the notes after them.", "structure": {"origin_choice": 2, "cell": {"a": 3.929, "c": 15.15}, "sites": [["Sr", "2c", 0.25, 0.25, 0.0905], ["Sr", "2c", 0.25, 0.25, 0.3234], ["Fe", "2c", 0.25, 0.25, 0.8048], ["O", "2c", 0.25, 0.25, 0.9299], ["O", "4f", 0.75, 0.25, 0.2168], ["Br", "2c", 0.25, 0.25, 0.5848]], "relaxed_in": "r²SCAN+U+rVV10 (U = 2.5 eV on Fe)", "starting_structure": "a measured one from the Crystallography Open Database"}, "values": {"gap_slope_with_pressure_meV_per_GPa": -0.1, "gap_slope_with_log_volume_eV": 0.0, "least_direct_gap_slope_with_log_volume_eV": -0.09, "log_moment_slope_with_log_volume": 0.02, "hydrostatic_bulk_modulus_GPa": 45.1}, "ground_state": {"method": "r²SCAN+U+rVV10", "program": "dft", "energy_above_hull_meV_per_atom": 0, "band_gap_eV": 2.86, "magnetic_order": "antiferromagnetic"}, "notes_on_the_results": {"notes": ["With 2% less and more volume (steps of 0.02 in ln V), and the shape and atoms relaxed, in the same magnetic order, the pressure changes by +1.05 and −0.75 GPa, which is a bulk modulus of 45.1 GPa. Each 1% of volume changes a by 0.08% and c by 0.85%.", "The r²SCAN+U+rVV10 gap changes by +1 meV when squeezed and by +1 meV when stretched, so dE/d ln V is 0.00 eV and dE/dP is −0.1 meV per GPa. The two sides differ, so that slope is rough.", "The least direct gap changes by +3 meV when squeezed and by 0 meV when stretched, so its dE/d ln V is −0.09 eV and its dE/dP is 2.1 meV per GPa. The two sides differ, so that slope is rough.", "The integral of the spin density's size, which is 0.65 μB per atom, changes by −0.05% when squeezed and by +0.05% when stretched, so d ln m/d ln V is 0.02.", "A slope of under 1 eV in the volume is within the method's error, so even its sign is unsure."]}, "run_times": {"this_property": ["r²SCAN+U+rVV10 relaxation in a fixed cell, 6 runs (28 atoms, 100 k-points, spin-polarised): from 32 s (1 step) to 51 s (4 steps) on 16 vCPUs (AMD EPYC), summing to 4.7 min.", "r²SCAN+U+rVV10 single point with band energies, 3 runs (28 atoms, 100 k-points, spin-polarised): from 27 s (bands at 33 k-points) to 48 s (bands at 48 k-points) on 16 vCPUs (AMD EPYC), summing to 2.0 min.", "Together these used 1.8 vCPU-hours."]}}